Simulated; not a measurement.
{"defect": "a vacancy of O", "passivant": "F", "place": "0.0 Å into the amorphous HfO₂ from interface 2, amorphous In₃GaZn₂O₈ over amorphous HfO₂", "stack": "amorphous HfO₂ on amorphous In₃GaZn₂O₈", "series": ["the passivants of one O vacancy (at O125, a vacancy of O) in a stack of amorphous HfO₂ on amorphous In₃GaZn₂O₈, by the passivant", "F, at the vacancy that O125 leaves in a stack of amorphous HfO₂ on amorphous InGa₃Zn₂O₈, and in stacks made from the same glass, by the channel's share of In among In and Ga"], "model": "The clean cell has 260 atoms and is 11.0 × 11.0 Å in the plane. It repeats 14 Å of amorphous In₃GaZn₂O₈ and 12 Å of amorphous HfO₂, with no vacuum. The periodic stack has 14 Å of amorphous In₃GaZn₂O₈ and 12 Å of amorphous HfO₂, with two abrupt interfaces and no hydrogen. Both glasses were melted and quenched together, with walls to keep their cations from mixing, on the learned potential NEP89, and then annealed on the learned potential PET-MAD, while a restraint kept the layers from polarising along the normal. This one was chosen from 8 that r²SCAN relaxed, by their energies, gaps, built-in fields and odd coordinations. It was quenched as InGaZnO₄, and In then replaced half of the Ga, evenly in depth and on the sites with more neighbours. r²SCAN aged it by keeping whichever of 812 local disturbances lowered it, and relaxed its atoms and its period at a fixed area. The glass rearranged on that replacement, with atoms moving by up to 2.3 Å, so a site may have other neighbours than in the InGaZnO₄ stack. The disorder of so small a cell leaves a built-in field of about 0.4 V/nm in the amorphous In₃GaZn₂O₈, in r²SCAN. It is one model of many possible local structures.", "method": "Plane-wave PAW DFT in our DFT code, with waves that fade out about a cutoff of 510 eV and end at 561, the one k-point (¼, ¼, ¼) and 0.01 eV of Gaussian smearing. The meta-GGA r²SCAN and the screened hybrid HSE06 each relaxed all the atoms, at a fixed lattice. The learned potential PET-MAD, which knows no charge, relaxed 38 starts of the bare defect and 46 with the passivant, and proposed their forms. Rough neutral single points, and then the relaxed states' orbitals, suggested which charges could be stable with the Fermi level between about -0.2 and 3.9 eV on HSE06's scale below. No charge past ±4 was tried, nor past ±2 in a cell that differs from the clean one only by an O atom or an added H. r²SCAN relaxed the likeliest forms, and any that were built by rule, with the charge +2, +1 or 0 when bare and +1 or 0 with the passivant. In each charge that the bare defect or the passivated one held, it also relaxed any new form among the lowest two that another learned potential found from those forms and 32 or more distortions. For the bare and the passivated defect that search had two rounds, whose starts and forms are counted together, repeats included. The second had more and other distortions, and handed up to twice as many forms to r²SCAN. HSE06 relaxed the lowest of them, and further starts. Each charge's lowest state was then solved again with a free spin and a search for lower electronic states. A charge counts only if it stays at the defect, and its periodic images are removed by this study's own solution of Komsa and Pasquarello's model for layered dielectrics. The single points are only of the charges that HSE06 holds. So small a cell can't show a shallow level. A layer's band edges are calculated apart, in the same functional on a k-mesh, and lined up by the potential at its inner atoms. They are the bulk material's, and lack a thin layer's confinement, though a monolayer's are those of the lone sheet. A crystal's have r²SCAN's shift from spin–orbit coupling, which nothing else has, and a glass's lie in the tails of its bands. No energy has vibrations or temperature.", "known_errors": "Against 10 measured activation energies of H₂'s reaction with dangling bonds and of the H's loss, with zero-point terms, HSE06 was 0.35 eV off on average (16% of their size). That missed our marks, but beat predicting no change between like cases. The others' mean misses were: HISS 0.36 eV (17%), r²SCAN 0.39 eV (18%). At the Si and Ge of a channel, its barriers counted from H₂ in the gas were on average 0.33 eV too low (21%), and its energies to free an H atom 0.48 eV too high (18%). Some of the measured barriers count from H₂ dissolved in the oxide, which could move that first error by 0.1 eV (6%) either way. Those are all in Si, SiGe, SiC or SiO₂, and no other material's, passivant's or step's energy was checked. r²SCAN's anharmonic X–H stretches were on average 2.6% from 12 measured ones, some of them on free surfaces. That failed our check, as it did no better between like cases than predicting no change. Against 10 measured levels of dangling bonds at Si and SiC under SiO₂, HSE06 was 0.58 eV off on average (28% of the gap). That failed our check, as it did no better between like cases than predicting no change. On Si its +1/0 levels were on average 0.31 eV too low (28%), and its 0/−1 levels 0.13 eV too high (12%). On SiC those of a C adatom over a second-layer C, which may not be the measured centre, were 2.01 eV too high (62%). Against 46 measured levels of main-group defects in bulk crystals, placed in the middle of such stacks' channels, HSE06 gave a value for 43, and was 0.13 eV off on average (7% of the gap). That missed our marks, but beat predicting no change between like cases. Against 24 measured levels of transition metals placed likewise, HSE06 was 0.18 eV off on average (13% of the gap). That passed our check. Against 9 measured levels in insulators, which are less surely assigned, HSE06 gave a value for 7, and was 0.54 eV off on average (8% of the insulator's calculated gap), mostly too low. That missed our marks, but beat predicting no change between like cases. Against 36 measured valence offsets at insulators, HSE06 was 0.73 eV off on average (36% of their size), mostly too low. That missed our marks, but beat predicting no change between like cases. HSE06's isotropic hyperfine couplings were a median of 22% from 9 measured ones. That missed our marks, but beat predicting no change between like cases. A 4×4 k-mesh moved r²SCAN's formation energies of seven defects by up to 0.03 eV (about 1%) in a stack on Si that is 12 Å wide, and a Si vacancy's by 0.18 eV (about 5%) in one of 11 Å. The search for forms had one round unless the method says two, and it can miss a lower one, above all in a glass. After one round, a harder search put some charge over 0.1 eV lower in r²SCAN in 18 of 70 random defects, by 0.55 eV on average (19% of those formation energies) and up to 1.3. After two, a third round did so in 8 of 50 others, by 0.47 eV on average (23% of those formation energies) and up to 1.0. A state with fewer than two unpaired electrons had our DFT code's light search for lower electronic states, and its standard one lowered none of 180 such states. In 139 defects, VASP's r²SCAN levels on the same structures differed by 0.02 eV on average (0.8% of the first layer's HSE06 gap). In 73 cases drawn at random, a wider search from another seed found a passivated form over 0.1 eV lower in r²SCAN for 21, by up to 3.44 eV (74% of its binding energy). In 69 cases, VASP's r²SCAN binding energy on the same structures differed by 0.03 eV on average (0.5%).", "notes": ["The lone interstitial: In HSE06's charge −1 it brings the new bonds O92–Hf180, Hf165–F261, Hf166–O254, Hf167–F261 and Hf172–F261. Charge +1 is lower in part of the gap, with holes in a new bond between two of the stack's anions beside the F. At the valence edge only the ion is used, since such a glass can trap holes in that way by itself.", "Bare: In HSE06's charge +2 the stack has rebonded well beyond the defect, and an atom over 5 Å away has moved by over 1 Å. Its energy and levels include that rearrangement.", "Bare: No vacancy was annealed. An ionic glass can close up around an ionised one, so charge +2 may reach lower forms, which would raise its levels. In two bulk cells of amorphous IGZO, anneals gained 0.5 to 0.9 eV, though much of that may have been the glass's own ageing.", "Bare: The defect may have further levels in its own layer's wider gap, since a charge whose orbital lies in the bands of amorphous In₃GaZn₂O₈ can't be kept on it here.", "Bare: At a level outside the gap of amorphous In₃GaZn₂O₈, one of the two charges would in time give its carrier to those bands. It stays at the defect here, since this thin cell's gap is wider or its own atoms hold it.", "With the passivant: Other charges were tried only in r²SCAN, which gave none that HSE06 took up. This cell can't show a shallow level.", "With the passivant: The defect may have further levels in its own layer's wider gap, since a charge whose orbital lies in the bands of amorphous In₃GaZn₂O₈ can't be kept on it here."], "conventions": "Edges, levels and orbitals count from each functional's own valence edge of amorphous In₃GaZn₂O₈, where that layer comes nearest to the bare defect, though a lone interstitial inside that layer counts from the edge at its own place. A built-in field makes that edge vary with depth, which moves any energy that changes the charge. A binding energy is what it takes to remove the passivant, and a reaction energy is negative where passivation gives energy off. An energy at an edge or at mid-gap has the Fermi level there in amorphous In₃GaZn₂O₈, and each defect in its lowest held charge. Atoms keep their numbers in the clean stack, added ones follow those, and z runs across the layers. Each near atom is at its periodic image nearest the defect, so a bond may cross the cell's edge. An IAO charge is an atom's charge in our DFT code's intrinsic atomic orbitals.", "band_edges_eV": {"HSE06": {"amorphous In₃GaZn₂O₈": {"valence": 0.0, "conduction": 2.26}, "amorphous HfO₂": {"valence": 0.04, "conduction": 5.59}}, "HISS": {"amorphous In₃GaZn₂O₈": {"valence": 0.0, "conduction": 3.19}, "amorphous HfO₂": {"valence": 0.04, "conduction": 6.39}}, "TASK": {"amorphous In₃GaZn₂O₈": {"valence": 0.0, "conduction": 2.07}, "amorphous HfO₂": {"valence": -0.15, "conduction": 5.17}}, "r²SCAN": {"amorphous In₃GaZn₂O₈": {"valence": 0.0, "conduction": 1.18}, "amorphous HfO₂": {"valence": -0.07, "conduction": 4.38}}}, "binding_energy_eV": {"against a free F atom": {"at the valence edge": {"HSE06": 2.67, "HISS": 2.36, "r²SCAN": 3.83}, "at mid-gap": {"HSE06": 3.81, "HISS": 3.96, "r²SCAN": 4.42}, "at the conduction edge": {"HSE06": 4.94, "HISS": 5.55, "r²SCAN": 5.01}}}, "reaction_energy_at_mid-gap_eV": {"exchanging atoms with F₂ molecules": {"HSE06": -3.03, "HISS": -3.31, "r²SCAN": -3.56}, "from HF, giving off 1/2 H₂": {"HSE06": -0.12, "HISS": -0.27, "r²SCAN": -0.75}}, "effect on the gap of amorphous In₃GaZn₂O₈": {"bare, it has the charge +2 across the gap, as a fixed charge or an ionised donor; with the passivant, it has the charge +1 across the gap, as a fixed charge or an ionised donor": ["HSE06", "HISS", "r²SCAN"]}, "lowest_held_charges_as_the_Fermi_level_rises_through_that_gap": {"bare": {"HSE06": ["+2"], "HISS": ["+2"], "TASK": ["+2"], "r²SCAN": ["+2"]}, "passivated": {"HSE06": ["+1"], "HISS": ["+1"], "r²SCAN": ["+1"]}}, "charge_transition_levels_eV": {"bare": {"+2/0": {"HSE06": 3.08, "HISS": 3.71, "TASK": 2.48}}, "passivated": "No deep level was found."}, "agreement_of_the_functionals": {"spread_of_the_binding_energy_at_mid-gap": "0.61 eV, or 16% of HSE06's binding energy", "all_give_the_reaction_with_the_elements_one_sign": true, "all_give_one_effect_on_the_gap": true}, "bare_at_mid-gap_in_HSE06": [{"charge": "+2", "net_spin_moment_mu_B": 0, "atoms": [{"atom": "Hf162", "bonds_angstrom": {"O247": 1.948, "O204": 2.0, "O256": 2.058, "O219": 2.077, "O106": 2.093}, "iao_charge": 1.54, "iao_charge_in_the_clean_stack": 1.55}, {"atom": "In39", "bonds_angstrom": {"O70": 2.087, "O225": 2.133, "O181": 2.184, "O61": 2.193, "O102": 2.235}, "iao_charge": 1.19, "iao_charge_in_the_clean_stack": 1.18}, {"atom": "Hf155", "bonds_angstrom": {"O230": 2.004, "O186": 2.012, "O189": 2.051, "O256": 2.057, "O192": 2.104, "O106": 2.369}, "iao_charge": 1.52, "iao_charge_in_the_clean_stack": 1.55}, {"atom": "In27", "bonds_angstrom": {"O181": 2.094, "O75": 2.096, "O81": 2.1, "O234": 2.161, "O240": 2.197}, "iao_charge": 1.17, "iao_charge_in_the_clean_stack": 1.16}, {"atom": "O207", "bonds_angstrom": {"Hf149": 2.073, "In31": 2.093, "Hf150": 2.17}, "bond_angles_degrees": [106.3, 111.7, 141.1], "iao_charge": -0.8, "iao_charge_in_the_clean_stack": -0.83}, {"atom": "O238", "bonds_angstrom": {"Zn46": 1.916, "In35": 2.069, "Hf149": 2.09}, "bond_angles_degrees": [106.9, 121.6, 131.5], "iao_charge": -0.99, "iao_charge_in_the_clean_stack": -1.0}, {"atom": "Hf159", "bonds_angstrom": {"O131": 2.03, "O64": 2.09, "O198": 2.1, "O129": 2.127, "O140": 2.137, "O217": 2.296}, "iao_charge": 1.57, "iao_charge_in_the_clean_stack": 1.59}, {"atom": "O199", "bonds_angstrom": {"Hf175": 2.071, "Hf180": 2.101, "Hf142": 2.277}, "bond_angles_degrees": [96.1, 128.1, 129.6], "iao_charge": -0.81, "iao_charge_in_the_clean_stack": -0.78}], "distances_across_the_defect_angstrom": {"Hf162–Hf155": 3.34, "Hf162–In39": 4.04, "In39–Hf155": 4.58}, "new_bonds_angstrom": {"In27–O240": 2.2, "O92–Hf180": 2.29, "Hf142–O199": 2.28}, "broken_bonds_angstrom": {"In27–O207": 3.28, "Hf155–O238": 3.4, "Hf159–O199": 3.73}, "largest_move_of_a_host_atom_angstrom": {"within 5 Å": 0.62, "beyond": 1.2}, "included_correction_for_periodic_images_eV": 0.15}], "passivated_in_HSE06": [{"charge": "+1", "net_spin_moment_mu_B": 0, "atoms": [{"atom": "F261", "bonds_angstrom": {"In39": 2.2, "Hf162": 2.205, "Hf155": 2.563}, "bond_angles_degrees": [85.0, 123.5, 134.2], "iao_charge": -0.53}, {"atom": "In27", "bonds_angstrom": {"O81": 2.073, "O75": 2.08, "O181": 2.114, "O234": 2.187, "O240": 2.193}, "iao_charge": 1.16, "iao_charge_in_the_clean_stack": 1.16}, {"atom": "O207", "bonds_angstrom": {"In31": 2.089, "Hf149": 2.138, "Hf150": 2.357, "Hf151": 2.36}, "bond_angles_degrees": [81.0, 91.3, 99.7, 105.0, 140.3, 151.1], "iao_charge": -0.81, "iao_charge_in_the_clean_stack": -0.83}, {"atom": "In32", "bonds_angstrom": {"O70": 2.116, "O231": 2.148, "O93": 2.204, "O75": 2.216, "O192": 2.225, "O233": 2.265}, "iao_charge": 1.18, "iao_charge_in_the_clean_stack": 1.17}, {"atom": "O230", "bonds_angstrom": {"Zn50": 1.923, "Hf155": 2.05, "In35": 2.189}, "bond_angles_degrees": [94.1, 122.5, 129.2], "iao_charge": -0.99, "iao_charge_in_the_clean_stack": -0.99}, {"atom": "Hf155", "bonds_angstrom": {"O186": 2.04, "O230": 2.05, "O256": 2.054, "O189": 2.094, "O192": 2.122, "O106": 2.354, "F261": 2.563}, "iao_charge": 1.55, "iao_charge_in_the_clean_stack": 1.55}, {"atom": "O238", "bonds_angstrom": {"Zn46": 1.898, "Hf149": 2.069, "In35": 2.173}, "bond_angles_degrees": [107.0, 112.3, 129.7], "iao_charge": -0.97, "iao_charge_in_the_clean_stack": -1.0}], "new_bonds_angstrom": {"In27–O240": 2.19, "In35–O230": 2.19, "In39–F261": 2.2, "Zn49–O99": 2.2, "Hf151–O207": 2.36, "Hf155–F261": 2.56, "Hf162–F261": 2.2}, "broken_bonds_angstrom": {"In27–O207": 3.85, "In32–O230": 3.1, "Hf155–O238": 3.72}, "largest_move_of_a_host_atom_angstrom": {"within 5 Å": 0.91, "beyond": 1.22}, "included_correction_for_periodic_images_eV": 0.06, "near_atoms_angstrom": {"F261": [0.0, 0.0, 0.0], "In39": [1.72, 0.81, 1.1], "Hf162": [-0.5, 0.57, -2.07], "O256": [-1.94, -0.86, -1.42], "Hf155": [-0.72, -2.35, -0.72], "O204": [-0.02, 2.34, -1.21], "Zn50": [-0.83, -0.69, 2.46], "O106": [0.59, -1.23, -2.32], "O61": [2.69, -0.36, -0.41], "O230": [-1.2, -2.15, 1.26], "O70": [1.18, -0.79, 2.44], "O96": [-1.64, 1.14, 2.48], "O192": [1.3, -2.9, -0.35], "O225": [2.56, 2.14, -0.41], "Zn46": [-3.18, 0.71, 1.19], "O99": [-2.8, 2.22, 0.07], "O102": [1.1, 2.12, 2.81], "In32": [1.8, -2.71, 1.81], "Hf151": [2.68, -1.83, -1.88], "O238": [-3.89, -0.94, 0.61], "O189": [-0.74, -3.45, -2.5], "Hf150": [4.07, 0.86, -1.44], "O181": [3.57, 1.6, 2.03], "O186": [-1.79, -4.03, -0.25], "Hf149": [-4.06, -1.04, -1.45], "In35": [-3.23, -2.46, 2.02], "O75": [3.82, -1.8, 1.9], "O231": [0.78, -4.6, 1.73], "O207": [4.85, -1.34, -1.1], "O81": [-4.51, 1.1, 2.67], "In27": [4.78, -0.06, 2.53], "O93": [2.32, -2.97, 3.94], "O233": [3.35, -4.24, 1.19], "In31": [4.75, -2.89, 0.3], "O240": [3.6, 0.22, 4.36], "O234": [-4.9, -1.67, 3.21]}}], "higher_forms_with_the_passivant": {"charge +1": {"HSE06": [{"eV_higher": 0.06, "net_spin_moment_mu_B": 0, "new_bonds_angstrom": {"In39–F261": 2.26, "Hf155–F261": 2.46, "Hf162–F261": 2.23}}], "r²SCAN": [{"eV_higher": 0.03, "net_spin_moment_mu_B": 0, "new_bonds_angstrom": {"In39–F261": 2.26, "Hf155–F261": 2.42, "Hf162–F261": 2.24}}, {"eV_higher": 0.99, "net_spin_moment_mu_B": 0, "new_bonds_angstrom": {"In24–O231": 2.29, "In27–O240": 2.19, "In35–O230": 2.26, "In39–F261": 2.15, "Zn53–O67": 2.03, "O99–Hf162": 2.08, "O108–Hf162": 2.33, "Hf162–F261": 2.16}, "broken_bonds_angstrom": {"In27–O207": 3.59, "In32–O230": 3.04, "Zn53–O99": 2.54, "O106–Hf162": 3.39, "O108–Hf150": 3.32, "Hf152–O231": 3.16, "Hf155–O238": 3.76, "Hf162–O219": 3.61}}]}}, "charges_tried_and_not_held_with_the_passivant": {"r²SCAN": {"0": "an electron lay in the stack's own empty states, wholly or in part"}}, "run_times": ["r²SCAN relaxation in our DFT code, 35 runs (259 to 261 atoms): 135 to 1,075 s each on 16 vCPUs (AMD EPYC, Intel Xeon).", "search of the defect's forms with the learned potential PET-MAD, 6 runs (259 to 261 atoms): 198 to 531 s each on 16 vCPUs (AMD EPYC, Intel Xeon).", "r²SCAN single point with a search for lower states in our DFT code, 6 runs (259 to 261 atoms): 183 to 566 s each on 32 vCPUs (AMD EPYC, Intel Xeon).", "r²SCAN rough single points on the proposed forms in our DFT code, 12 runs (259 to 261 atoms): 44 to 348 s each on 16 vCPUs (AMD EPYC, Intel Xeon).", "relaxations with a learned potential, and not DFT, 7 runs (259 to 261 atoms): 8 to 17 s each on one shared H100.", "HSE06 relaxation in our DFT code, 7 runs (259 to 260 atoms): 20 to 79 s each on one H200.", "HSE06 single point with a search for lower states in our DFT code (260 atoms): 1,199 s on 32 vCPUs (AMD EPYC).", "HSE06 single point with a search for lower states in our DFT code, 3 runs (259 to 260 atoms): 61 to 67 s each on one H200.", "HISS single point with a search for lower states in our DFT code, 3 runs (259 to 260 atoms): 76 to 115 s each on one H200.", "HISS single point with a search for lower states in our DFT code (260 atoms): 1,479 s on 32 vCPUs (AMD EPYC).", "TASK single point with a search for lower states in our DFT code, 3 runs (259 to 260 atoms): 177 to 774 s each on 32 vCPUs (AMD EPYC, Intel Xeon).", "HSE06 relaxation in our DFT code (261 atoms): 24 s on one H100.", "HSE06 relaxation in our DFT code (261 atoms): 322 s on 32 vCPUs (AMD EPYC).", "HSE06 single point with a search for lower states in our DFT code, 2 runs (261 atoms): 66 to 69 s each on one H100."]}